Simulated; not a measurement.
{"formula": "Ba3MgTiWO9", "space_group": "P6_3mc", "property": "electric field gradients and quadrupole couplings", "method": {"name": "r²SCAN", "program": "dft", "known_error": "In our tests on 74 crystals, 83 quadrupole couplings of various elements lay typically 10% from the measured ones, and within 25% four times in five, though small ones can be far off."}, "notes": ["The gradients are for atoms at rest. Vzz is the tensor's principal value of largest size. A coupling is the size of eQVzz/h, for the isotope's tabulated quadrupole moment Q (Stone, IAEA, INDC(NDS)-0833, 2021). A site's number counts its element's sites in the structure's order.", "Spin–orbit coupling is left out, which can move the gradients at and beside W. In our tests it moved some heavy elements' by next to nothing, and Bi's in Bi₂Se₃ by over half.", "We haven't compared a gradient at W with measurement, so the known error doesn't cover it.", "The remaining notes are on the crystal's structure and ground state.", "In a wide-gap oxide of Ti, V, Nb, Ta, Mo or W, the gap in r²SCAN is typically 0 to 15% below the measured edge of absorption, by our tests."], "values": {"sites": {"Ba1": {"Vzz_1e21_V_per_m2": 1.19, "asymmetry": 0.0, "isotope": "137Ba", "quadrupole_coupling_size_MHz": 6.79, "highest_NQR_line_MHz": 3.39}, "Ba2": {"Vzz_1e21_V_per_m2": 5.38, "asymmetry": 0.0, "isotope": "137Ba", "quadrupole_coupling_size_MHz": 30.7, "highest_NQR_line_MHz": 15.3}, "Ba3": {"Vzz_1e21_V_per_m2": -0.88, "asymmetry": 0.0, "isotope": "137Ba", "quadrupole_coupling_size_MHz": 5.01, "highest_NQR_line_MHz": 2.51}, "Mg": {"Vzz_1e21_V_per_m2": 0.2, "asymmetry": 0.0, "isotope": "25Mg", "quadrupole_coupling_size_MHz": 0.979, "highest_NQR_line_MHz": 0.294}, "Ti": {"Vzz_1e21_V_per_m2": 2.59, "asymmetry": 0.0, "Vzz_axis": "along c", "isotope": "49Ti", "quadrupole_coupling_size_MHz": 15.4, "highest_NQR_line_MHz": 3.31}, "W": {"Vzz_1e21_V_per_m2": -0.3, "asymmetry": 0.0}, "O1": {"Vzz_1e21_V_per_m2": 0.45, "asymmetry": 0.21, "isotope": "17O", "quadrupole_coupling_size_MHz": 0.279, "highest_NQR_line_MHz": 0.083}, "O2": {"Vzz_1e21_V_per_m2": -0.73, "asymmetry": 0.34, "isotope": "17O", "quadrupole_coupling_size_MHz": 0.451, "highest_NQR_line_MHz": 0.132}, "O3": {"Vzz_1e21_V_per_m2": -2.22, "asymmetry": 0.51, "isotope": "17O", "quadrupole_coupling_size_MHz": 1.38, "highest_NQR_line_MHz": 0.395}}}, "structure": {"cell": {"a": 5.801, "c": 14.18}, "sites": [["Ba", "2a", 0, 0, 0], ["Ba", "2b", "1/3", "2/3", 0.146], ["Ba", "2b", "1/3", "2/3", 0.8379], ["Mg", "2a", 0, 0, 0.243], ["Ti", "2b", "1/3", "2/3", 0.6019], ["W", "2b", "1/3", "2/3", 0.4003], ["O", "6c", 0.1711, 0.8289, 0.6611], ["O", "6c", 0.1737, 0.8263, 0.331], ["O", "6c", 0.4825, 0.5175, 0.4907]], "relaxed_in": "r²SCAN", "starting_structure": "a calculated one from the Materials Project"}, "ground_state": {"method": "r²SCAN", "program": "dft", "energy_above_hull_meV_per_atom": 10, "magnetic_order": "none"}, "run_times": {"this_property": ["r²SCAN single point with electric field gradients (30 atoms, 147 k-points): 14 s on 16 vCPUs (AMD EPYC)."]}}